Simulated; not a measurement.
{"formula": "CsAcW2O7", "space_group": "P4/mmm", "property": "band gap", "method": {"name": "HSE06, without phonons or spin–orbit coupling", "program": "dft", "known_error": "In our one test on a magnet of a 4d or 5d metal HSE06's gap was about 2 eV wider than the measured one, and in 44 magnetic insulators of 3d metals it missed by 0.7 eV on average."}, "notes": ["Whether the gap is direct is judged in the zone of the magnetic cell, which is twice as large as the crystal's primitive cell and folds its bands.", "Spin–orbit coupling, which is left out, may change this gap.", "An atomic sphere holds only a third to three quarters of a 4d or 5d ion's spin.", "The remaining notes are on the crystal's structure and ground state.", "The gap in r²SCAN+U may be too narrow, but a U on Mo or W can also open a gap in a crystal that is really a metal.", "The magnetic orders were compared without spin–orbit coupling, which is strong on W, and can change which is lowest.", "r²SCAN+U can choose the wrong magnetic order, or give one to a crystal that really has none.", "A U can give moments to a compound with one d electron that really has none, as it does the metal SrVO₃, and VO₂, whose ions really pair."], "caution": "Some of these results are doubtful; see the notes after them.", "structure": {"cell": {"a": 3.972, "c": 10.959}, "sites": [["Cs", "1a", 0, 0, 0], ["Ac", "1b", 0, 0, 0.5], ["W", "2h", 0.5, 0.5, 0.3012], ["O", "1d", 0.5, 0.5, 0.5], ["O", "2h", 0.5, 0.5, 0.1421], ["O", "4i", 0, 0.5, 0.3341]], "relaxed_in": "r²SCAN+U (U = 3 eV on W)", "starting_structure": "a calculated one from the Alexandria database"}, "values": {"band_gap_eV": 1.6, "gap_type": "indirect", "least_direct_gap_eV": 1.82, "band_gap_with_spin_orbit_eV": null, "sizes_of_the_largest_moments_within_atomic_spheres_μB": {"W": 0.29}}, "ground_state": {"method": "r²SCAN+U", "program": "dft", "energy_above_hull_meV_per_atom": 28, "band_gap_eV": 1.84, "band_gap_with_spin_orbit_eV": 1.65, "magnetic_order": "antiferromagnetic"}, "notes_on_the_results": {"notes": ["HSE06 can hold up moments and open a false gap in a compound of a 4d or 5d metal that is really a metal, as many ruthenates and molybdates are.", "HSE06 with spin–orbit coupling isn't set up here for magnets. The change that the coupling makes in r²SCAN+U would leave a gap of 1.40 eV, but what it does to this partly filled shell there needn't hold in HSE06.", "The remaining notes are on the crystal's structure and ground state.", "The lowest calculated mixture of competing phases rests on the fitted energy of W, with which that metal's compounds are usually off by 0.1 eV for each of its atoms, and seldom by over 0.3. Alloys and other metal-rich compounds of W are left out in r²SCAN+U, and one of them might lower the mixture."]}, "run_times": {"this_property": ["HSE06 single point with band energies, 2 runs (22 atoms, 9 k-points, bands at 8 k-points, spin-polarised): 40 to 62 s each on 32 vCPUs (Intel Xeon).", "PBEsol+U single point, 2 runs (22 atoms, 9 k-points, spin-polarised): 13 to 17 s each on 4 vCPUs (Intel Xeon).", "PBEsol+U search for the lowest filling of the orbitals (22 atoms, 9 k-points, spin-polarised, light settings): 67 s on 4 vCPUs (Intel Xeon).", "Together these used 61 vCPU-minutes."]}}